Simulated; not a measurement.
{"formula": "Sc2CuSb4", "space_group": "P-4m2", "property": "plasma frequency and Fermi velocity", "method": {"name": "r²SCAN", "program": "The DFT code and BoltzTraP2 26.3.1", "known_error": "In our tests on 28 metals, its plasma frequencies missed the measured ones by 13% in the median and were mostly too high, most of all in the magnets Fe and FeSn, at 1.7 and 2.6 times the measured."}, "notes": ["BoltzTraP2 interpolated the bands from 5552 irreducible k-points. The sums over the Fermi surface are at 300 K, without spin–orbit coupling. The plasma frequency is Drude's, unscreened. All electrons are taken to have one mean free path λ, which isn't calculated. Correlations that make electrons heavier are left out."], "values": {"plasma_frequency_eV": 5.15, "rms_fermi_velocity_1e5_m_per_s": 8.13, "resistivity_times_mean_free_path_1e-16_ohm_m2": 16.2, "lowest_plasma_frequency_eV": 2.6, "highest_plasma_frequency_eV": 6.03, "resistivity_times_mean_free_path_along_best_axis_1e-16_ohm_m2": 12.2, "resistivity_times_mean_free_path_along_worst_axis_1e-16_ohm_m2": 48.8}, "structure": {"cell": {"a": 4.232, "c": 9.036}, "sites": [["Sc", "2g", 0, 0.5, 0.239], ["Cu", "1a", 0, 0, 0], ["Sb", "1c", 0.5, 0.5, 0.5], ["Sb", "1d", 0, 0, 0.5], ["Sb", "2g", 0, 0.5, 0.8508]], "relaxed_in": "r²SCAN", "starting_structure": "a calculated one, made by putting other elements into a structure from the Materials Project or the Crystallography Open Database and relaxing it with the learned potential PET-OMat"}, "ground_state": {"method": "r²SCAN", "program": "dft", "energy_above_hull_meV_per_atom": 71, "magnetic_order": "none"}, "notes_on_the_results": {"notes": ["The plasma frequency is 6.03 eV in the ab plane and 2.60 along c, with a root mean square of 5.15. On their own k-mesh, these sums have 0.36 states per eV and atom at the Fermi level.", "The resistivity times λ is 12.2 × 10⁻¹⁶ Ω m² in the ab plane and 48.8 along c, with a harmonic mean of 16.2."]}, "run_times": {"this_property": ["r²SCAN single point with band energies, 2 runs (7 atoms, 294 k-points): 14 s (bands at 60 k-points) and 23 s (bands at 126 k-points) on 4 vCPUs (AMD EPYC).", "r²SCAN single point with band energies, 11 runs (7 atoms, 294 k-points): from 13 s (bands at 312 k-points) to 52 s (bands at 2,040 k-points) on 16 vCPUs (AMD EPYC), summing to 5.0 min.", "BoltzTraP2, band interpolation and Boltzmann transport, 5 runs (7 atoms, 5 bands): from 4 s (60 irreducible k-points) to 30 s (2,040 irreducible k-points) on 4 vCPUs (AMD EPYC), summing to 54 s.", "BoltzTraP2, band interpolation and Boltzmann transport (7 atoms, 5 bands, 5,552 irreducible k-points): 3.0 min on 32 vCPUs (AMD EPYC).", "Together these used 3.0 vCPU-hours."]}}